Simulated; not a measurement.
{"formula": "Ba4Mg", "space_group": "I4/mmm", "property": "phonon-limited electrical resistivity", "method": {"name": "An attempt at harmonic phonons and their coupling to each spin's electrons by linear response in PBEsol, without spin–orbit coupling", "program": "dft", "known_error": "It leaves out magnons and disorder of the spins, and in our tests it gave 0.24 to 0.79 times the measured resistivities of seven magnets that are ordered at 300 K, and Fe's current a polarisation of 21%, against 77% measured in a film (arXiv:2412.20531)."}, "notes": ["It's in PBEsol since we don't run r²SCAN's linear response on magnets."], "caution": "The crystal's structure or ground state is in some doubt; see the notes after the results.", "structure": {"cell": {"a": 4.406, "c": 29.776}, "sites": [["Ba", "4e", 0, 0, 0.1908], ["Ba", "4e", 0, 0, 0.4297], ["Mg", "2a", 0, 0, 0]], "relaxed_in": "r²SCAN", "starting_structure": "a calculated one from the Alexandria database"}, "values": {"resistivity_300K_microohm_cm": null}, "ground_state": {"method": "r²SCAN", "program": "dft", "energy_above_hull_meV_per_atom": 0, "magnetic_order": "ferromagnetic", "kind_of_order_is_decided_in_this_method": false}, "notes_on_the_results": {"notes": ["No value is given. PBEsol loses its moments, so the response would be of another state than the ground state's. Either state may be the real one.", "The remaining notes are on the crystal's structure and ground state.", "The magnetic order is undecided, since a rougher run with opposed spins, which are slight within the atomic spheres, ended near or below parallel spins and wasn't followed up. DFT often gives a metal weak moments that the real one lacks, so this one's may not be real."]}, "run_times": {"this_property": ["PBEsol single point (5 atoms, 49 k-points, spin-polarised): 13 s on 4 vCPUs (Intel Xeon).", "PBEsol relaxation, 3 runs (5 atoms): from 9 s (144 k-points, 2 steps) to 28 s (400 k-points, 6 steps) on 4 vCPUs (Intel Xeon), summing to 61 s.", "PBEsol relaxation (5 atoms, 400 k-points, spin-polarised, 2 steps): 19 s on 16 vCPUs (Intel Xeon).", "Together these used 10 vCPU-minutes."]}}